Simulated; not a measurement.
{"film": "amorphous In–Ga oxide (In:Ga = 2:1)", "defect": "an oxygen vacancy", "method": "Plane-wave PAW DFT in VASP 6.6.1, with the potentials In_d, Ga_d_GW, Zn, O and H, at 450 eV, in a periodic amorphous cell of about 72 metal atoms, made self-consistent at the one k-point (¼, ¼, ¼). Each run begins with a rough one in PBEsol, which in a charged cell gives a BRMIX warning, as it starts from neutral atoms. Every run is a single point at a structure that r²SCAN relaxed in our DFT code, in a cell that a learned potential had quenched. A defect's structure is a minimum from a search about one site. It needn't be the lowest there, nor its charge the stable one. The cell has one defect for about 100 O, and a uniform background cancels any charge. Its O are matched to the perfect film's by the least movement, which also names any vacant site, and a distance from the defect is from the nearest of that site and its H. The O K edge is the absorption of X-rays by one O's 1s electron, in the dipole approximation, as the mean of three polarisations. The cell is made self-consistent, without spin, with a whole 1s electron or half of one taken from that O and from the cell, in the meta-GGA r²SCAN or LAK. With that density held, the empty levels are found at four special k-points. A line's energy is its level, plus the cost in total energy of the whole hole in the same functional, plus one constant for each method, which puts crystalline ZnO's highest peak at 537.6 eV, the median of seven published spectra, which span 1.1 eV. Lines are Gaussians, 1 eV wide at half height, and there are no vibrations or excitations of a second electron. Everything is for 528 to 548 eV. The edge is where the cross-section first reaches 0.25 Mb, the mean energy is weighted by it, and a peak is a maximum that stands out by 3% of the highest. An initial-state shift is the depth of r²SCAN's 1s level with no hole, less the mean in the perfect cell. For that, the levels of the half of the atoms that lie furthest from the defect are aligned with the perfect cell's. The O is the hydroxyl's, or at a vacancy the one within 4 Å whose level the vacancy changes most, up or down. It's compared with the O at the same site of the perfect film. A film's spectrum would be the mean over all its O. In, Ga and Zn count as bonded to O within 2.65, 2.35 and 2.5 Å, and to H within 2.45, 2.2 and 2.25, and H to O within 1.3.", "film's_making": "The film is modelled by 8 cubic, periodic and stoichiometric cells of 180 atoms, with no surface and no hydrogen of their own. A learned potential cooled each from a melt, at 10 K/ps from 1,900 to 700 K, at no pressure. r²SCAN relaxed the cells to zero pressure, though a cube keeps a shear stress of about 1 GPa, and aged them: it put a vacancy (neutral, and +2) or a proton at each O, or a hydride beside each metal atom, relaxed, undid that and relaxed again, and kept any form that was over 0.04 eV lower with no O–O or metal–metal bond. A wider search can still find lower ones. A sputtered or ALD film isn't made so, and its structure may differ.", "known_errors": "At three sites in r²SCAN with a whole hole, a 3×3×3 mesh in place of the four k-points changed the cross-section by 1% on average, and moved the edge and peaks by at most 0.1 eV, though a faint peak can come or go. No larger cell was tried, and no second code has repeated a spectrum.", "lab_check": "Six measured peaks of crystalline β-Ga₂O₃, In₂O₃ and Mg(OH)₂ were compared with our nearest ones. On the scale that we had fixed beforehand, from the highest peaks of ZnO and MgO, r²SCAN's with a whole hole were 1.0 eV off on average, or 30% of the peaks' spacing, which misses our bar of 15%. That matched different peaks of MgO, so after seeing the spectra we set the scale here on ZnO alone. On it the miss is 0.5 eV (15%) with a whole hole in either functional, which is no fresh test. Half a hole does as well on the oxides, but gives no separate first peak in the hydroxide. The heights weren't checked, and we found no measured spectrum of a film like these or of a defect.", "series": "O K edges: oxygen vacancies in amorphous In–Ga oxide (In:Ga = 2:1)", "cell": {"name": "cell 2, site 149", "atoms_with_no_defect": "In48 Ga24 O108", "side_Å": 13.15, "film's_density_g/cm³": 6.44}, "charge": "0", "metals_about_the_vacant_site_in_the_perfect_film": "In4", "atoms_within_4_Å_of_the_defect_or_described_below,_by_their_numbers_in_this_cell,_xyz_in_Å": "the vacant site: 0.00 0.00 0.00; In 5: 1.40 1.23 0.13; In 20: -1.09 0.94 -1.56; In 34: -0.98 -1.16 1.55; O 161: -1.75 -1.75 -0.29; O 164: 0.10 -0.66 -2.47; In 32: 0.24 -2.39 -1.10; O 107: 0.66 -2.41 0.98; O 90: 2.48 0.24 -1.65; O 96: -2.74 1.29 -0.33; O 125: 0.54 -0.31 3.01; O 149: 3.01 -0.18 1.00; O 108: 0.82 2.55 1.77; O 167: 0.15 2.98 -1.19; O 145: -2.15 0.33 2.46; In 21: 2.15 -1.67 2.35; In 44: -0.76 1.76 3.20; O 80: -2.64 -0.35 -2.65; Ga 50: 1.77 -0.19 -3.41; O 73: 2.49 -2.78 -1.03", "about_this_form": ["In r²SCAN this form's highest filled level lies over the conduction edge or within 0.3 eV of it, so in a larger cell the band may take its electrons."], "O": "atom 161", "is": "the most changed O within 4 Å", "neighbours_(and_how_many_O_each_metal_has)": "In at 2.08 Å (5 O), In at 2.10 Å (6 O), In at 2.24 Å (6 O)", "from_the_defect_Å": 2.49, "in_the_perfect_film": "In at 2.08 Å (6 O), In at 2.11 Å (6 O), In at 2.26 Å (7 O)", "moved_from_there_Å": 0.33, "initial-state_shift_in_r²SCAN_eV": 0.09, "of_which_the_change_from_the_perfect_film_eV": 0.34, "absorption_in_the_perfect_film": {"cross-section_in_Mb_at_every_0.5_eV_from_528_eV": {"r²SCAN, whole hole": "0.00 0.00 0.00 0.00 0.02 0.07 0.16 0.39 0.77 1.13 1.24 0.99 0.64 0.43 0.47 0.56 0.59 0.56 0.50 0.52 0.59 0.62 0.66 0.64 0.51 0.43 0.43 0.41 0.35 0.28 0.26 0.28 0.29 0.32 0.35 0.41 0.47 0.48 0.46 0.43 0.41", "r²SCAN, half a hole": "0.00 0.00 0.00 0.02 0.05 0.10 0.21 0.41 0.70 1.06 1.37 1.25 0.81 0.59 0.64 0.71 0.72 0.63 0.58 0.65 0.70 0.75 0.83 0.76 0.63 0.59 0.57 0.50 0.40 0.34 0.33 0.32 0.33 0.34 0.39 0.47 0.51 0.51 0.48 0.45 0.45", "LAK, whole hole": "0.00 0.00 0.00 0.00 0.03 0.08 0.18 0.41 0.78 1.11 1.20 0.98 0.65 0.44 0.46 0.54 0.57 0.53 0.48 0.50 0.57 0.59 0.61 0.62 0.51 0.42 0.43 0.41 0.36 0.29 0.26 0.27 0.28 0.31 0.35 0.40 0.47 0.48 0.46 0.42 0.39"}, "peaks_in_eV_(and_Mb)": {"r²SCAN, whole hole": "532.9 (1.24), 536.0 (0.59), 539.2 (0.67), 546.3 (0.48)", "r²SCAN, half a hole": "533.1 (1.39), 535.8 (0.73), 539.0 (0.83), 546.1 (0.51)", "LAK, whole hole": "532.9 (1.21), 535.9 (0.57), 539.3 (0.63), 546.3 (0.48)"}, "edge_eV": {"r²SCAN, whole hole": 531.23, "r²SCAN, half a hole": 531.11, "LAK, whole hole": 531.19}, "mean_energy_eV": {"r²SCAN, whole hole": 538.24, "r²SCAN, half a hole": 538.22, "LAK, whole hole": 538.22}}, "absorption_with_the_defect": {"cross-section_in_Mb_at_every_0.5_eV_from_528_eV": {"r²SCAN, whole hole": "0.00 0.00 0.00 0.00 0.01 0.06 0.17 0.40 0.82 1.18 1.13 0.87 0.66 0.51 0.54 0.60 0.58 0.56 0.50 0.50 0.56 0.59 0.58 0.58 0.51 0.43 0.40 0.39 0.38 0.34 0.29 0.28 0.30 0.36 0.40 0.42 0.44 0.43 0.43 0.45 0.45", "r²SCAN, half a hole": "0.00 0.00 0.00 0.01 0.05 0.12 0.24 0.49 0.85 1.14 1.22 1.10 0.80 0.67 0.73 0.73 0.72 0.64 0.61 0.65 0.67 0.69 0.73 0.70 0.61 0.54 0.49 0.48 0.45 0.38 0.33 0.32 0.37 0.43 0.46 0.47 0.46 0.45 0.47 0.50 0.49", "LAK, whole hole": "0.00 0.00 0.00 0.00 0.02 0.08 0.19 0.41 0.82 1.16 1.10 0.85 0.66 0.50 0.52 0.57 0.55 0.54 0.48 0.48 0.54 0.57 0.55 0.54 0.49 0.42 0.39 0.38 0.38 0.34 0.29 0.28 0.31 0.36 0.39 0.41 0.43 0.43 0.43 0.44 0.44"}, "peaks_in_eV_(and_Mb)": {"r²SCAN, whole hole": "532.7 (1.21), 535.5 (0.60), 538.5 (0.59)", "r²SCAN, half a hole": "532.9 (1.22), 535.2 (0.74), 539.1 (0.73)", "LAK, whole hole": "532.6 (1.19), 535.5 (0.57), 538.4 (0.57)"}, "edge_eV": {"r²SCAN, whole hole": 531.22, "r²SCAN, half a hole": 531.04, "LAK, whole hole": 531.17}, "mean_energy_eV": {"r²SCAN, whole hole": 538.26, "r²SCAN, half a hole": 538.2, "LAK, whole hole": 538.24}}, "change_from_the_perfect_film_eV": {"edge": {"r²SCAN, whole hole": -0.01, "r²SCAN, half a hole": -0.07, "LAK, whole hole": -0.02}, "mean energy": {"r²SCAN, whole hole": 0.02, "r²SCAN, half a hole": -0.02, "LAK, whole hole": 0.02}}, "run_times": ["r²SCAN ground state, with core levels and field gradients, in VASP, 2 runs (179 to 180 atoms): 774 to 943 s each on 16 vCPUs (AMD EPYC).", "r²SCAN single point with a core hole, and its absorption at that density, in VASP, 2 runs (179 to 180 atoms): 2,413 to 3,135 s each on 16 vCPUs (AMD EPYC).", "r²SCAN single point with half a core hole, and its absorption at that density, in VASP, 2 runs (179 to 180 atoms): 2,981 to 3,142 s each on 16 vCPUs (AMD EPYC).", "LAK single point with a core hole, and its absorption at that density, in VASP, 2 runs (179 to 180 atoms): 2,634 to 2,705 s each on 16 vCPUs (AMD EPYC).", "LAK ground state, with core levels and field gradients, in VASP, 2 runs (179 to 180 atoms): 783 to 890 s each on 16 vCPUs (Intel Xeon)."]}